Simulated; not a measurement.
{"property": "core-level binding energies and their shifts (XPS)", "surface": "hydroxylated rutile SnO₂(110), with 4.7 terminal OH and 4.7 bridging OH per nm²", "species": "What this step leaves on the surface.", "step": "Surface group's replacement, on hydroxylated rutile SnO₂(110), with 4.7 terminal OH and 4.7 bridging OH per nm²: MeSO₃H replaces a surface OH with O₃SMe, releasing H₂O", "equation": "OH* + MeSO₃H → O₃SMe* + H₂O", "notation": "A star marks what is bound to the surface.", "molecules": ["MeSO₃H, methanesulfonic acid", "H₂O, water"], "structure_from": "r²SCAN+rVV10 in our DFT code relaxed it, after a search with a learned potential. In that functional the step's energy is -0.71 eV, where a negative one is downhill. That doesn't show that the step occurs, and the product may have lower forms.", "series": ["Core levels after a step on several surfaces: MeSO₃H replaces a surface OH with O₃SMe, releasing H₂O, changing the surface", "Core levels after a step on hydroxylated rutile SnO₂(110), with 4.7 terminal OH and 4.7 bridging OH per nm²: HY replaces a surface OH with Y, releasing H₂O, changing the molecule HY"], "slab": "The slab was cut from the bulk crystal, with 4 trilayers, of which the lowest 2 are held. Water was split on it, at places that were sought with the learned potential PET-MAD and ranked in r²SCAN+rVV10. Its back has the same ending, which is held too. Here its cell has 110 O, 48 Sn, 26 H, C and S in all, on 1.29 nm², which makes 0.78 of the added species per nm². Binding on this face changes with the number of layers. On the bare slab, split water is bound about 0.1 eV (6%) more weakly than with five or six.", "definition": "A binding energy is the energy that takes one electron out of that atom's core shell, with the other electrons relaxed and the nuclei held, as in the main line of an X-ray photoelectron spectrum (XPS). It counts from the clean face's vacuum level, with the substrate's own lines held where they are on the clean face, as spectra are aligned in practice. A measured spectrum counts from the sample's Fermi level, and so lies several eV lower, so it's the distances between the lines here, the substrate's included, that compare with one. A shift is this line less the other, so that a positive one is a higher binding energy. Its initial-state part is the change in the depth of the shell's Kohn–Sham level without a hole, and its final-state part is the rest, which is negative where the hole is better screened. Satellites, multiplets and vibrations are left out.", "method": "Plane-wave PAW DFT in VASP 6.6.1, in r²SCAN, HSE06 and PBEsol, all on that one structure, with a cutoff of 450 eV, real-space projectors, Gaussian smearing of 0.05 eV, the Γ point, and the Coulomb kernel cut off across the vacuum. The PAW files are O, Sn_d, H, C and S_GW. Each energy is the difference of two self-consistent total energies, with and without the hole (ΔSCF). The hole is spherical and has no spin, and the rest of the core is frozen. The runs have no spin. The electron leaves the slab. Our own classical correction turns the thin slab, with a hole in every cell, into a thick solid with one hole. It treats the hole as a charge in a layered dielectric (after Komsa and Pasquarello, Phys. Rev. Lett. 110, 095505, 2013), whose permittivity is the slab's own answer to a field in r²SCAN. With a hole the bands' fillings are held, with few or no empty bands, so VASP's warnings of too few bands and of their order are expected. The energy is minimised until a step gains under 3 meV, or for at most 16 steps (twice, if those still gain over 30), in PBEsol from the ground state's orbitals, and then in each other functional from the last one's. That aims at the state which grows out of the ground state, though where the hole pulls an empty level down, electrons can drift into it. Charges are Bader's, from critic2, and count the hole's own. They're only a rough guide to a shift, since a hole makes its atom's basin swell, and the border between two atoms of one element moves easily. So a species' gain of Bader electrons overstates what the hole draws from the slab, most of all where its atom is bonded to the surface. A bond here is a distance within about 0.4 Å of the sum of two covalent radii.", "scale": "The calculation gives only differences, so each functional is made to match one measured line of each element, which no shift depends on: O 1s at 539.9 eV in H2O gas (as given by Ozaki et al., 2016); S 2p3/2 at 170.2 eV in H2S gas (as given by Jolly, 1980); C 1s at 290.84 eV in CH4 gas (as given by Wang and Chong, 2025); Sn 3d5/2 at 484.9 eV from the Fermi level in white tin (as given by the X-Ray Data Booklet), with HSE06 made to match r²SCAN on SnMe4 gas instead. ", "known_errors": "Our lab check was on OH, water and small molecules on oxides, half of them on TiO₂. r²SCAN missed 14 measured shifts between two lines of one element in one sample by 0.30 eV on average, or 11% of their mean size (HSE06 by 0.31 eV and PBEsol by 0.29 eV), and by 1.1 at most, and had the right sign in 14 of the 14 of 0.2 eV or more. It missed 4 distances between lines of unlike elements by 0.34 eV on average, or 0.16% (HSE06 by 0.26 eV and PBEsol by 0.53 eV), and by 0.5 at most. That met our own marks. It had no case like this one, with such a species on this sort of substrate, so these values' errors may be larger. The scale of Sn is set in a metallic crystal, and carries over to other materials less well. On such scales r²SCAN's binding energies of gases were off from measurements by -0.1 to +0.1 eV for Sn, -1.2 to -0.3 eV for Ti, -1.1 to -0.3 eV for Cr, +0.3 to +0.4 eV for Fe and +0.2 to +0.9 eV for Co (at most 0.3%), and no other element was tested. A distance between such a line and another element's has that error too, and shifts between like compounds should be surer. On the molecules by which we chose the PAW files, r²SCAN's shifts differed on average from those of all-electron PySCF, whose whole core relaxes, by 0.03 eV for O (2%; 8 molecules; 0.05 eV in the final-state part alone), 0.29 eV for S (6%; 6 molecules; 0.05 eV in the final-state part alone), 0.05 eV for C (1%; 10 molecules; 0.03 eV in the final-state part alone) and 0.03 eV for Sn (1%; 5 molecules; 0.17 eV in the final-state part alone). In tests on a few insulators and semiconductors, a line moved by 0.03 eV on average and 0.16 at most with the holes twice as far apart, at the same coverage (21 holes, in PBEsol); by 0.03 eV on average and 0.10 at most with a thicker slab (9 holes, in PBEsol); by 0.01 eV on average and 0.08 at most with a finer k-mesh (15 holes, in PBEsol); by 0.03 eV on average and 0.13 at most with a cutoff of 600 eV and exact projectors (9 holes, in r²SCAN). Between our thin slabs of one compound, the distance of the substrate's own lines from each other varies by up to about 0.4 eV (0.7 in SrTiO₃). No shift of a surface species from a free molecule was checked against measurements, and such a one also has the error of the face's vacuum level. The lines are for this coverage, and include the field of the species in the other cells. In three PBEsol tests outside metals, a quarter of the coverage moved a line by 0.14 to 0.37 eV, or 14 to 27% of the species' change to the vacuum level. A line also depends on its structure: bonds 0.02 Å shorter moved one molecule's Hf 4f by 0.22 eV.", "substrate": {"about": "Its own lines are of a hole on one atom near the clean slab's middle, which is only 7 Å under its outermost atoms, moved by their initial-state shifts to the mean of that element's atoms there.", "binding_energy_eV": {"Sn 3d5/2": {"r²SCAN": 492.1, "HSE06": 492.29, "PBEsol": 491.76}, "O 1s": {"r²SCAN": 536.0, "HSE06": 536.03, "PBEsol": 535.94}}, "electronic_permittivity_in_the_slab's_middle_in_r²SCAN": 3.9, "change_of_the_vacuum_level_from_the_clean_face's_in_r²SCAN_eV": 0.02}, "lines": [{"line": "O 1s", "atom": "O1", "which_is": "O in CH3O3S, bonded to S, and to Sn of the surface", "atoms_like_it_with_itself": 1, "bond_lengths_ang": {"S": [1.5], "surface Sn": [2.07]}, "height_over_the_clean_face's_outermost_heavy_atom_ang": 0.1, "binding_energy_eV": {"r²SCAN": 537.38, "HSE06": 537.39, "PBEsol": 537.26}, "shifts": [{"from": "the substrate's own line", "eV": {"r²SCAN": 1.38, "HSE06": 1.36, "PBEsol": 1.32}, "initial-state_part_in_r²SCAN_eV": 0.25, "final-state_part_in_r²SCAN_eV": 1.13}, {"from": "free MeSO3H's O bonded to S", "eV": {"r²SCAN": -1.06, "HSE06": -1.06, "PBEsol": -1.26}, "initial-state_part_in_r²SCAN_eV": 0.6, "final-state_part_in_r²SCAN_eV": -1.66}], "in_r²SCAN": {"bader_charge_without_and_with_the_hole_e": [-1.37, -0.79], "species'_gain_of_bader_electrons_with_the_hole": 0.18, "correction_for_the_hole's_images_already_included_eV": 3.22}}, {"line": "S 2p3/2", "atom": "S2", "which_is": "S in CH3O3S, bonded to 3 O and C", "atoms_like_it_with_itself": 1, "bond_lengths_ang": {"O": [1.44, 1.46, 1.5], "C": [1.76]}, "hydrogen_bonds": ["accepted from O, 2.67 Å from the H"], "height_over_the_clean_face's_outermost_heavy_atom_ang": 1.4, "binding_energy_eV": {"r²SCAN": 173.55, "HSE06": 173.77, "PBEsol": 173.1}, "shifts": [{"from": "free MeSO3H's S bonded to 3 O and C", "eV": {"r²SCAN": -1.31, "HSE06": -1.31, "PBEsol": -1.45}, "initial-state_part_in_r²SCAN_eV": 0.03, "final-state_part_in_r²SCAN_eV": -1.34}], "in_r²SCAN": {"bader_charge_without_and_with_the_hole_e": [3.21, 2.39], "species'_gain_of_bader_electrons_with_the_hole": 0.15, "correction_for_the_hole's_images_already_included_eV": 3.34}}, {"line": "C 1s", "atom": "C3", "which_is": "C in CH3O3S, bonded to 3 H and S", "atoms_like_it_with_itself": 1, "bond_lengths_ang": {"H": [1.09, 1.09, 1.09], "S": [1.76]}, "height_over_the_clean_face's_outermost_heavy_atom_ang": 2.5, "binding_energy_eV": {"r²SCAN": 290.68, "HSE06": 290.77, "PBEsol": 290.55}, "shifts": [{"from": "free MeSO3H's C bonded to 3 H and S", "eV": {"r²SCAN": -1.45, "HSE06": -1.44, "PBEsol": -1.55}, "initial-state_part_in_r²SCAN_eV": -0.4, "final-state_part_in_r²SCAN_eV": -1.05}], "in_r²SCAN": {"bader_charge_without_and_with_the_hole_e": [-0.18, -1.22], "species'_gain_of_bader_electrons_with_the_hole": 0.12, "correction_for_the_hole's_images_already_included_eV": 3.49}}, {"line": "O 1s", "atom": "O4", "which_is": "O in CH3O3S, bonded to S", "atoms_like_it_with_itself": 2, "bond_lengths_ang": {"S": [1.44]}, "hydrogen_bonds": ["accepted from O, 1.82 Å from the H"], "height_over_the_clean_face's_outermost_heavy_atom_ang": 1.9, "binding_energy_eV": {"r²SCAN": 537.03, "HSE06": 537.05, "PBEsol": 536.99}, "shifts": [{"from": "the substrate's own line", "eV": {"r²SCAN": 1.03, "HSE06": 1.01, "PBEsol": 1.05}, "initial-state_part_in_r²SCAN_eV": -0.48, "final-state_part_in_r²SCAN_eV": 1.51}, {"from": "free MeSO3H's O bonded to S", "eV": {"r²SCAN": -1.41, "HSE06": -1.4, "PBEsol": -1.53}, "initial-state_part_in_r²SCAN_eV": -0.13, "final-state_part_in_r²SCAN_eV": -1.28}], "in_r²SCAN": {"bader_charge_without_and_with_the_hole_e": [-1.35, -0.75], "species'_gain_of_bader_electrons_with_the_hole": 0.14, "range_of_the_like_atoms'_initial-state_shifts_from_this_one_eV": [0.0, 0.21], "correction_for_the_hole's_images_already_included_eV": 3.38}}, {"line": "Sn 3d5/2", "atom": "Sn5", "which_is": "surface Sn bonded to 5 O, and to O of the species", "atoms_like_it_with_itself": 1, "bond_lengths_ang": {"O": [2.04, 2.05, 2.05, 2.07, 2.07], "species O": [2.07]}, "height_over_the_clean_face's_outermost_heavy_atom_ang": -2.0, "binding_energy_eV": {"r²SCAN": 492.46, "HSE06": 492.63, "PBEsol": 492.09}, "shifts": [{"from": "the substrate's own line", "eV": {"r²SCAN": 0.35, "HSE06": 0.35, "PBEsol": 0.33}, "initial-state_part_in_r²SCAN_eV": 0.21, "final-state_part_in_r²SCAN_eV": 0.14}], "in_r²SCAN": {"bader_charge_without_and_with_the_hole_e": [2.6, 2.92], "correction_for_the_hole's_images_already_included_eV": 2.93}}], "agreement_of_the_functionals": {"shifts_whose_sign_they_agree_on": 7, "shifts_whose_sign_they_disagree_on": 0, "their_mean_span": "0.10 eV, or 9% of the shifts' mean size"}, "clean_face's_top_atoms'_binding_energies_in_r²SCAN_eV": ["O bonded to H and Sn, 0.0 Å deep: 536.67", "Sn bonded to 6 O, 2.0 Å deep: 492.19", "O bonded to H and 2 Sn, 0.7 Å deep: 537.29", "O bonded to 3 Sn, 1.8 Å deep: 536.32", "O bonded to 3 Sn, 2.2 Å deep: 536.01", "O bonded to 3 Sn, 3.3 Å deep: 536.24"], "structure": {"about": "In Å, with z along the outward normal. The atoms with lines are numbered, and the rest of the species and the slab's nearest atoms follow.", "cell_ang": [[11.709, 0.0, 0.0], [4.018, 10.997, 0.0], [0.0, 0.0, 28.0]], "atoms": ["O1 0.00 0.00 0.00", "S2 -0.05 0.69 1.34", "C3 -0.70 -0.57 2.38", "O4 1.27 1.04 1.80", "Sn5 0.06 0.15 -2.06", "O -1.01 1.78 1.32", "H -1.65 -0.89 1.94", "H -0.84 -0.14 3.37", "H 0.01 -1.39 2.40", "H -1.56 2.48 0.05", "H 2.20 1.98 0.55", "O 0.10 0.09 -4.11", "O -1.98 0.35 -2.14", "O 0.57 2.13 -2.12", "O -0.52 -1.84 -1.96", "O 2.12 0.02 -1.91", "O -2.96 -1.26 -0.07", "O -1.90 2.95 -0.77", "O 2.54 2.63 -0.10", "H -3.61 -1.91 0.24", "Sn -2.59 -1.64 -2.02", "Sn 2.66 2.03 -2.02", "H -3.89 0.20 -0.33", "O 1.89 -2.47 -3.40", "O 2.06 -2.71 -0.76", "H 1.39 3.91 -0.33"]}, "run_times": ["the ground state of a slab in VASP, in PBEsol and then r²SCAN and then HSE06, with its answer to a field (186 atoms): 4,130 s on 16 vCPUs (AMD EPYC).", "a core hole of a slab in VASP, in PBEsol and then r²SCAN and then HSE06, 5 runs (186 atoms): 2,579 to 3,758 s each on 16 vCPUs (AMD EPYC, Intel Xeon)."]}